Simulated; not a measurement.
{"formula": "CsLiTl2Br8", "space_group": "R32", "property": "refractive index and optical absorption", "method": {"name": "r²SCAN+rVV10 by independent particles, moved to HSE06's gap, without excitons, local fields, phonons or spin–orbit coupling", "program": "dft", "known_error": "In our tests on 54 crystals with direct gaps over 1.2 eV, it missed the refractive index measured below the gap by 3% on average, while Abbe numbers were about a quarter too high, and absorption near the edge was often only half the measured."}, "notes": ["If p, d or f levels of Tl form a band edge, spin–orbit coupling mixes them, which can brighten a weak or forbidden transition, though not one that parity forbids, and can shrink the spread between polarisations.", "The onsets share the error of HSE06's gap. In our tests on 150 semiconductors to which it gave 1 to 4 eV, HSE06 missed the measured gap by 0.3 eV on average, and was up to about 1 eV too narrow in ionic ones.", "Coordinates of k are in the reciprocal axes of the conventional cell.", "The remaining notes are on the crystal's structure and ground state.", "The gap of a halide in r²SCAN+rVV10 is typically 25 to 35% too narrow, by our tests.", "With spin–orbit coupling a gap in r²SCAN+rVV10 is usually too narrow, so it needn't be nearer the real one than the gap without."], "caution": "Some of these results are doubtful; see the notes after them.", "values": {"refractive_index_at_long_wavelengths": 2.0, "electronic_permittivity": 3.99, "refractive_index_at_589_nm": 2.13, "refractive_index_at_589_nm_by_polarisation": {"across c": 2.17, "along c": 2.05}, "birefringence_at_long_wavelengths": 0.076, "birefringence_at_589_nm": 0.116, "abbe_number": 7.5, "onset_of_direct_absorption_at_1_per_μm_eV": 2.88, "onset_above_band_gap_eV": 0.12, "onset_of_direct_absorption_at_10_per_μm_eV": 3.14, "direct_absorption_at_589_nm_per_μm": 0, "efficiency_of_an_ideal_solar_cell_0.5_μm_thick_by_direct_absorption_percent": 6.0}, "structure": {"cell": {"a": 6.784, "c": 30.629}, "sites": [["Cs", "3a", 0, 0, 0], ["Li", "3b", 0, 0, 0.5], ["Tl", "6c", 0, 0, 0.2499], ["Br", "6c", 0, 0, 0.3346], ["Br", "18f", -0.0025, 0.3671, 0.2268]], "relaxed_in": "r²SCAN+rVV10", "starting_structure": "a calculated one from the Alexandria database"}, "ground_state": {"method": "r²SCAN+rVV10", "program": "dft", "energy_above_hull_meV_per_atom": 42, "magnetic_order": "none"}, "notes_on_the_results": {"notes": ["Every transition is moved up by 0.74 eV, which makes the least direct gap 2.82 eV, as in HSE06. The band gap in HSE06 is 2.76 eV, and without phonons nothing is absorbed between the two.", "The transition across r²SCAN+rVV10's least direct gap, at a point near k = (0, 0, 0.25), is weak: its Kane energy 2|p|²/m is 0.31 eV, as a mean over polarisations (0.46 across c and 0.00 along c). The first transition at that point whose mean Kane energy is 1 eV or more lies 0.10 eV higher.", "Some polarisation reaches 1 per μm at 2.86 eV, and at 3.15 eV all of them do, a spread of 0.29 eV. By axis, it is first reached at 2.86 eV across c and 3.15 eV along c.", "Up to 10 eV, the mean ε₂, smoothed by 0.1 eV, has peaks of 3.8 at 3.5 eV, 3.3 at 4.3 eV, 2.8 at 5.3 eV and 4.6 at 8.7 eV.", "Sunlight (AM1.5G) offers 3.4 mA/cm² above the band gap of 2.76 eV, of which a film 500 nm thick on a mirror, with no reflection at its front, absorbs 2.7 by direct transitions. With only the radiative loss of a perfect absorber with that gap, a film's efficiency would be 6.0%.", "Spin–orbit coupling, which is left out, narrows the least direct gap by 0.14 eV, and may move the onsets by as much. The Abbe number would be lower, with the edge so near to blue light."]}, "run_times": {"this_property": ["HSE06 single point with band energies (12 atoms, 25 k-points, bands at 6 k-points): 58 s on 16 vCPUs (Intel Xeon).", "r²SCAN+rVV10 single point with independent-particle optics (12 atoms, 49 k-points, 117 bands, k·p interpolation between the k-points): 60 s on 4 vCPUs (Intel Xeon).", "r²SCAN+rVV10 single point with independent-particle optics (12 atoms, 49 k-points, 1 k-point for the optics, 25 empty bands): 48 s on 4 vCPUs (Intel Xeon).", "Together these used 23 vCPU-minutes."]}}